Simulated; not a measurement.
{"material": "Pnma NiSi(001) on P6/mmm BaAg₅(0001)", "family": "joints between two conductors", "design": {"substrate": "BaAg5", "film": "NiSi", "fit": 1}, "method": "One abrupt interface between two stoichiometric slabs in vacuum, at 0 K, with the film strained to the substrate. Indices are on the axes of each space group's standard setting. Each crystal was relaxed beforehand in r²SCAN+rVV10 in VASP. The learned potential PET-MAD ranked its faces and endings, and with D3 chose the arrangement, and but for magnetic metals and some other magnets set the film's thinning and inner displacements and each slab's far face, which DFT holds as they are. r²SCAN+rVV10 in our DFT code (PAW, 480 eV, dipole correction) relaxed up to 6 Å on each side of the interface, and the same atoms of each slab alone, for up to three pairs of endings. The values are those of the pair with the highest work of separation less the cost of its two cuts, which is the potential's less what the bare slabs gain in DFT.", "check_against_measurements": {"summary": "The works were compared with published values for 30 pairs. The 6 pairs of solid elements, whose values rest on estimated surface energies, were 0.27 J/m² off (root mean square), but the 24 of a metal on a carbide, nitride or boride, mostly measured as liquid drops and then raised by 28% (the median by which the solid metals' calculated surface energies exceed their liquids' measured surface tensions), were 1.3 J/m² too high on average, and their differences hardly beat predicting none (1.15 against 1.26 J/m²). The work functions of 41 faces, nearly all of elements, were 0.31 eV off, and 0.11 eV too low on average. Works between other compounds, and the distance, are unchecked. About a fifth of the library was added after this comparison: most of its magnets, ordered alloys and semimetals, every crystal of over 24 atoms, and those with Pr, Nd or a noble gas.", "properties": {"work of separation": {"bar": "missed, with an error in a change of 1.18 J/m², against a bar of 0.45 and 1.44 for predicting no change", "least_change_taken_as_resolved": "1.45 J/m²"}, "contact potential": {"bar": "missed, with an error in a change of 0.41 eV, against a bar of 0.30 and 0.82 for predicting no change", "least_change_taken_as_resolved": "0.45 eV"}}}, "warnings": ["Nothing tests how far the two crystals would react in time, or whether this interface could be grown. Other faces, endings or oxygen contents can give very different values."], "substrate": {"formula": "BaAg5", "space_group": "P6/mmm", "lattice_lengths_A": [5.825, 5.825, 4.541], "face": "(0001)", "cells_in_the_ending": 1, "outer_planes_before_relaxing": "Ag₃, BaAg₂ at 2.3 Å", "on_the_relaxed_bare_face": "each element's outermost atom lies at a depth of 0.0 Å for Ag and 2.0 Å for Ba", "bare_work_function_eV": 4.15}, "film": {"formula": "NiSi", "space_group": "Pnma", "lattice_lengths_A": [5.109, 3.329, 5.567], "face": "(001)", "cells_in_the_ending": 1, "outer_planes_before_relaxing": "Si, Ni at 0.6 Å, Ni at 1.3 Å, Si at 1.9 Å", "on_the_relaxed_bare_face": "each element's outermost atom lies at a depth of 0.0 Å for Si and 0.6 Å for Ni", "note": "The lattice lengths are the unstrained crystal's, and the bare levels the strained film's.", "bare_work_function_eV": 4.65}, "fit": "7 cells of NiSi(001) on 4 of BaAg₅(0001), with [1-10] along [11-20], in 117.5 Å² and 212 atoms; the film is strained by +3.6% and −4.7% in the plane and +1.1% along its normal", "values": {"work_of_separation_J_per_m2": 2.35, "shortest_distance_across_A": 2.44, "contact_potential_eV": 0.5}, "standard_errors": {}, "definitions": {"work_of_separation_J_per_m2": "The energy to part the interface into two relaxed slabs, with the film still strained.", "shortest_distance_across_A": "The shortest distance between an atom of the substrate and one of the film.", "contact_potential_eV": "The film's work function less the substrate's, on the bare faces that join."}, "search": ["the learned potential PET-MAD, with D3's dispersion, relaxed 32 placings of 2 pairs of endings, and has a work of separation of 2.47 J/m² for this one", "BaAg₅ ends, before relaxing and in one cell of its face, in Ag₃, BaAg₂ at 2.3 Å", "NiSi ends, before relaxing and in one cell of its face, in Si, Ni at 0.6 Å, Ni at 1.3 Å, Si at 1.9 Å"], "other_endings": ["in the same DFT with BaAg₅ ending in BaAg₂, Ag₃ at 2.3 Å, which ranks 0.13 J/m² behind: contact potential +1.67 eV and work of separation 2.21 J/m², with a bare work function of 2.98 eV for BaAg₅ and Si–Ag nearest across (its joined cell's furthest atom, of Si, moved 0.88 Å)"], "bonding": "shortest distance across 2.44 Å (Si–Ag, the film's atom first); contacts within 1.17 times their covalent radii and 0.7 Å of both atoms' shortest: Si–Ag 14.5 per nm² at 2.44–2.95 Å, Ni–Ag 17.9 per nm² at 2.64–2.98 Å", "structure": {"cell_A": [[5.825, 0.0, 0.0], [0.0, 20.178, 0.0], [0.0, 0.0, 40.32]], "symbols": "Ba Ag Ag Ag Ag Ag Ba Ag Ag Ag Ag Ag Ba Ag Ag Ag Ag Ag Ba Ag Ag Ag Ag Ag Ba Ag Ag Ag Ag Ag Ba Ag Ag Ag Ag Ag Ba Ag Ag Ag Ag Ag Ba Ag Ag Ag Ag Ag Ba Ag Ag Ag Ag Ag Ba Ag Ag Ag Ag Ag Ba Ag Ag Ag Ag Ag Ba Ag Ag Ag Ag Ag Si Ni Ni Si Si Ni Ni Si Si Ni Ni Si Si Ni Ni Si Si Ni Ni Si Si Ni Ni Si Si Ni Ni Si Si Ni Ni Si Si Ni Ni Si Si Ni Ni Si Si Ni Ni Si Si Ni Ni Si Si Ni Ni Si Si Ni Ni Si Si Ni Ni Si Si Ni Ni Si Si Ni Ni Si Si Ni Ni Si Si Ni Ni Si Si Ni Ni Si Si Ni Ni Si Si Ni Ni Si Si Ni Ni Si Si Ni Ni Si Si Ni Ni Si Si Ni Ni Si Si Ni Ni Si Si Ni Ni Si Si Ni Ni Si Si Ni Ni Si Si Ni Ni Si Si Ni Ni Si Si Ni Ni Si Si Ni Ni Si Si Ni Ni Si", "substrate_atoms": 72, "positions_from_the_learned_potential_A": [[0.0, 0.01, 7.22], [0.01, 3.37, 7.4], [2.91, 1.69, 7.41], [4.37, 2.53, 9.68], [2.92, 20.18, 9.68], [1.46, 2.53, 9.68], [0.0, 0.0, 11.95], [-0.0, 3.36, 11.95], [2.91, 1.68, 11.95], [4.31, 2.54, 14.21], [2.9, 0.0, 14.22], [1.41, 2.53, 14.33], [5.8, 20.11, 16.62], [5.5, 3.5, 16.51], [2.99, 1.61, 16.53], [4.14, 2.39, 19.05], [2.68, 20.11, 18.93], [1.18, 2.43, 18.47], [2.91, 5.05, 7.22], [2.92, 8.42, 7.4], [5.82, 6.73, 7.41], [1.46, 7.57, 9.68], [0.01, 5.04, 9.68], [4.37, 7.57, 9.68], [2.91, 5.04, 11.95], [2.91, 8.41, 11.95], [5.82, 6.73, 11.95], [1.42, 7.56, 14.2], [5.78, 5.04, 14.21], [4.34, 7.56, 14.27], [2.7, 5.04, 16.93], [2.75, 8.49, 16.45], [0.01, 6.67, 16.48], [1.41, 7.8, 19.05], [5.45, 5.14, 18.98], [4.31, 7.72, 18.45], [0.0, 10.1, 7.22], [0.01, 13.46, 7.4], [2.91, 11.78, 7.41], [4.37, 12.62, 9.68], [2.92, 10.09, 9.68], [1.46, 12.62, 9.68], [-0.0, 10.09, 11.95], [-0.0, 13.45, 11.95], [2.91, 11.77, 11.95], [4.41, 12.61, 14.19], [2.91, 10.08, 14.18], [1.49, 12.61, 14.25], [0.05, 10.15, 16.66], [5.81, 13.52, 16.46], [3.08, 11.72, 16.44], [4.4, 12.75, 18.84], [3.07, 10.23, 18.92], [1.57, 12.6, 18.51], [2.91, 15.14, 7.22], [2.92, 18.51, 7.4], [5.82, 16.82, 7.41], [1.46, 17.66, 9.68], [0.01, 15.13, 9.68], [4.37, 17.66, 9.68], [2.91, 15.13, 11.95], [2.91, 18.5, 11.95], [5.82, 16.82, 11.95], [1.49, 17.66, 14.2], [0.05, 15.13, 14.18], [4.41, 17.66, 14.27], [3.02, 15.13, 16.53], [2.87, 18.54, 16.52], [0.21, 16.71, 16.46], [1.67, 17.47, 18.88], [0.19, 15.09, 18.88], [4.6, 17.61, 18.56], [2.71, 11.05, 33.1], [3.12, 8.77, 32.63], [5.23, 7.3, 31.96], [4.79, 9.64, 31.46], [2.46, 9.24, 30.47], [2.0, 11.59, 29.88], [4.09, 10.14, 29.23], [4.56, 7.78, 28.61], [2.72, 11.08, 27.71], [3.19, 8.71, 27.1], [5.27, 7.27, 26.42], [4.8, 9.63, 25.8], [2.48, 9.21, 24.93], [1.98, 11.56, 24.3], [4.1, 10.08, 23.65], [4.62, 7.76, 22.95], [2.68, 11.0, 22.2], [3.32, 8.79, 21.42], [5.34, 7.22, 20.89], [5.19, 9.37, 20.14], [4.37, 13.94, 33.1], [4.79, 11.65, 32.63], [1.07, 10.18, 31.96], [0.63, 12.52, 31.46], [4.13, 12.12, 30.47], [3.66, 14.47, 29.88], [5.76, 13.02, 29.23], [0.4, 10.66, 28.61], [4.38, 13.96, 27.71], [4.85, 11.6, 27.1], [1.11, 10.16, 26.42], [0.64, 12.52, 25.8], [4.14, 12.1, 24.88], [3.69, 14.44, 24.26], [5.73, 13.05, 23.57], [0.34, 10.69, 22.96], [4.38, 14.03, 21.92], [4.69, 11.28, 21.34], [1.17, 10.47, 20.73], [0.41, 12.68, 20.7], [0.21, 16.82, 33.1], [0.63, 14.53, 32.63], [2.74, 13.06, 31.96], [2.29, 15.4, 31.46], [5.79, 15.0, 30.47], [5.33, 17.36, 29.88], [1.6, 15.91, 29.23], [2.07, 13.54, 28.61], [0.22, 16.84, 27.71], [0.69, 14.48, 27.1], [2.77, 13.04, 26.42], [2.3, 15.4, 25.8], [5.8, 14.98, 24.91], [5.33, 17.39, 24.31], [1.6, 15.89, 23.68], [2.07, 13.54, 23.02], [0.17, 16.89, 22.21], [0.78, 14.7, 21.56], [2.68, 12.88, 20.9], [2.61, 15.06, 20.11], [3.54, 2.41, 33.1], [3.95, 0.12, 32.63], [0.24, 18.83, 31.96], [5.62, 0.99, 31.46], [3.3, 0.59, 30.47], [2.83, 2.94, 29.88], [4.93, 1.49, 29.23], [5.39, 19.31, 28.61], [3.55, 2.43, 27.71], [4.02, 0.07, 27.1], [0.28, 18.8, 26.42], [5.63, 0.99, 25.8], [3.3, 0.55, 24.91], [2.83, 2.93, 24.33], [4.94, 1.46, 23.67], [5.39, 19.34, 22.96], [3.55, 2.49, 22.24], [4.11, 0.3, 21.46], [0.18, 18.7, 20.8], [0.15, 0.69, 20.13], [1.88, 19.7, 33.1], [2.29, 17.41, 32.63], [4.4, 15.94, 31.96], [3.95, 18.29, 31.46], [1.63, 17.89, 30.47], [1.17, 0.06, 29.88], [3.26, 18.79, 29.23], [3.73, 16.43, 28.61], [1.88, 19.72, 27.71], [2.36, 17.36, 27.1], [4.44, 15.92, 26.42], [3.96, 18.28, 25.8], [1.66, 17.88, 24.9], [1.19, 0.03, 24.24], [3.23, 18.81, 23.54], [3.7, 16.42, 23.03], [1.89, 19.79, 21.91], [2.23, 17.01, 21.46], [4.46, 16.14, 20.83], [3.74, 18.4, 20.72], [5.21, 5.29, 33.1], [5.62, 3.0, 32.63], [1.91, 1.53, 31.96], [1.46, 3.87, 31.46], [4.96, 3.47, 30.47], [4.49, 5.82, 29.88], [0.77, 4.38, 29.23], [1.23, 2.01, 28.61], [5.21, 5.31, 27.71], [5.68, 2.95, 27.1], [1.94, 1.51, 26.42], [1.47, 3.87, 25.8], [4.98, 3.45, 24.91], [4.53, 5.83, 24.27], [0.75, 4.37, 23.62], [1.22, 2.01, 23.01], [5.22, 5.17, 22.0], [5.6, 2.69, 21.43], [2.03, 1.76, 20.85], [1.33, 3.97, 20.45], [1.05, 8.17, 33.1], [1.46, 5.88, 32.63], [3.57, 4.41, 31.96], [3.12, 6.75, 31.46], [0.8, 6.36, 30.47], [0.33, 8.71, 29.88], [2.43, 7.26, 29.23], [2.9, 4.89, 28.61], [1.05, 8.19, 27.71], [1.52, 5.83, 27.1], [3.6, 4.39, 26.42], [3.13, 6.75, 25.8], [0.83, 6.37, 24.87], [0.36, 8.72, 24.25], [2.46, 7.33, 23.59], [2.89, 4.94, 23.04], [1.15, 8.35, 21.98], [1.54, 5.93, 21.56], [3.49, 4.27, 20.85], [3.3, 6.48, 20.33]], "relaxed_positions_A": [[0.0, 0.01, 7.22], [0.01, 3.37, 7.4], [2.91, 1.69, 7.41], [4.37, 2.53, 9.68], [2.92, 20.18, 9.68], [1.46, 2.53, 9.68], [0.0, 0.0, 11.95], [0.0, 3.36, 11.95], [2.91, 1.68, 11.95], [4.31, 2.54, 14.21], [2.91, 0.01, 14.23], [1.41, 2.55, 14.3], [5.81, 20.12, 16.6], [5.5, 3.48, 16.5], [2.96, 1.66, 16.52], [4.11, 2.43, 19.05], [2.77, 20.14, 18.87], [1.13, 2.41, 18.48], [2.91, 5.05, 7.22], [2.92, 8.42, 7.4], [5.82, 6.73, 7.41], [1.46, 7.57, 9.68], [0.01, 5.04, 9.68], [4.37, 7.57, 9.68], [2.91, 5.04, 11.95], [2.91, 8.41, 11.95], [5.82, 6.73, 11.95], [1.41, 7.56, 14.21], [5.77, 5.05, 14.22], [4.33, 7.56, 14.24], [2.69, 5.05, 16.97], [2.77, 8.47, 16.43], [-0.03, 6.7, 16.48], [1.36, 7.78, 19.0], [5.47, 5.16, 18.97], [4.28, 7.74, 18.48], [0.0, 10.1, 7.22], [0.01, 13.46, 7.4], [2.91, 11.78, 7.41], [4.37, 12.62, 9.68], [2.92, 10.09, 9.68], [1.46, 12.62, 9.68], [0.0, 10.09, 11.95], [0.0, 13.45, 11.95], [2.91, 11.77, 11.95], [4.42, 12.61, 14.18], [2.92, 10.09, 14.18], [1.5, 12.61, 14.23], [0.06, 10.15, 16.69], [5.85, 13.5, 16.44], [3.07, 11.73, 16.42], [4.43, 12.7, 18.81], [3.0, 10.23, 18.93], [1.6, 12.63, 18.49], [2.91, 15.14, 7.22], [2.92, 18.51, 7.4], [5.82, 16.82, 7.41], [1.46, 17.66, 9.68], [0.01, 15.13, 9.68], [4.37, 17.66, 9.68], [2.91, 15.13, 11.95], [2.91, 18.5, 11.95], [5.82, 16.82, 11.95], [1.51, 17.66, 14.19], [0.06, 15.13, 14.18], [4.41, 17.65, 14.26], [3.07, 15.12, 16.62], [2.9, 18.51, 16.5], [0.23, 16.72, 16.45], [1.65, 17.54, 18.88], [0.19, 15.1, 18.88], [4.61, 17.61, 18.54], [2.72, 11.07, 33.15], [3.13, 8.78, 32.68], [5.24, 7.31, 32.01], [4.8, 9.65, 31.51], [2.48, 9.26, 30.52], [2.01, 11.61, 29.94], [4.11, 10.16, 29.28], [4.57, 7.79, 28.66], [2.73, 11.09, 27.76], [3.2, 8.73, 27.15], [5.28, 7.29, 26.47], [4.81, 9.65, 25.85], [2.47, 9.21, 24.96], [1.99, 11.57, 24.36], [4.1, 10.09, 23.7], [4.61, 7.75, 22.98], [2.7, 11.03, 22.25], [3.34, 8.82, 21.47], [5.32, 7.2, 20.91], [5.18, 9.4, 20.15], [4.38, 13.95, 33.15], [4.8, 11.66, 32.68], [1.08, 10.2, 32.01], [0.64, 12.54, 31.51], [4.14, 12.14, 30.52], [3.67, 14.49, 29.94], [5.77, 13.04, 29.28], [0.41, 10.68, 28.66], [4.39, 13.97, 27.76], [4.86, 11.61, 27.15], [1.12, 10.17, 26.47], [0.65, 12.53, 25.85], [4.15, 12.1, 24.93], [3.67, 14.45, 24.31], [5.72, 13.06, 23.62], [0.36, 10.67, 23.02], [4.41, 14.0, 21.9], [4.72, 11.32, 21.43], [1.17, 10.45, 20.83], [0.42, 12.68, 20.65], [0.22, 16.83, 33.15], [0.64, 14.55, 32.68], [2.75, 13.08, 32.01], [2.3, 15.42, 31.51], [5.8, 15.02, 30.52], [5.34, 17.37, 29.94], [1.61, 15.92, 29.28], [2.08, 13.56, 28.66], [0.23, 16.86, 27.76], [0.7, 14.5, 27.15], [2.78, 13.06, 26.47], [2.31, 15.41, 25.85], [5.8, 14.96, 24.96], [5.31, 17.35, 24.37], [1.59, 15.88, 23.72], [2.07, 13.54, 23.04], [0.17, 16.88, 22.26], [0.79, 14.7, 21.58], [2.67, 12.89, 20.92], [2.6, 15.09, 20.11], [3.55, 2.42, 33.15], [3.96, 0.13, 32.68], [0.25, 18.84, 32.01], [5.63, 1.01, 31.51], [3.31, 0.61, 30.52], [2.84, 2.96, 29.94], [4.94, 1.51, 29.28], [5.4, 19.32, 28.66], [3.56, 2.44, 27.76], [4.03, 0.08, 27.15], [0.29, 18.82, 26.47], [5.64, 1.0, 25.85], [3.3, 0.54, 24.95], [2.83, 2.91, 24.37], [4.93, 1.46, 23.71], [5.37, 19.32, 23.01], [3.56, 2.49, 22.26], [4.1, 0.29, 21.51], [0.14, 18.68, 20.87], [0.13, 0.67, 20.14], [1.89, 19.72, 33.15], [2.3, 17.43, 32.68], [4.41, 15.96, 32.01], [3.96, 18.3, 31.51], [1.64, 17.9, 30.52], [1.18, 0.08, 29.94], [3.27, 18.81, 29.28], [3.74, 16.44, 28.66], [1.89, 19.74, 27.76], [2.37, 17.38, 27.15], [4.45, 15.94, 26.47], [3.97, 18.3, 25.85], [1.65, 17.88, 24.93], [1.17, 0.05, 24.29], [3.21, 18.81, 23.61], [3.69, 16.41, 23.05], [1.9, 19.75, 21.91], [2.22, 17.05, 21.51], [4.46, 16.14, 20.86], [3.71, 18.41, 20.66], [5.22, 5.3, 33.15], [5.63, 3.02, 32.68], [1.92, 1.55, 32.01], [1.47, 3.89, 31.51], [4.97, 3.49, 30.52], [4.5, 5.84, 29.94], [0.78, 4.39, 29.28], [1.24, 2.03, 28.66], [5.22, 5.33, 27.76], [5.69, 2.97, 27.15], [1.95, 1.53, 26.47], [1.48, 3.88, 25.85], [4.98, 3.46, 24.95], [4.52, 5.84, 24.32], [0.76, 4.37, 23.68], [1.21, 2.01, 23.02], [5.24, 5.16, 22.04], [5.61, 2.71, 21.46], [2.03, 1.74, 20.87], [1.36, 3.98, 20.43], [1.06, 8.19, 33.15], [1.47, 5.9, 32.68], [3.58, 4.43, 32.01], [3.13, 6.77, 31.51], [0.81, 6.37, 30.52], [0.34, 8.72, 29.94], [2.44, 7.28, 29.28], [2.91, 4.91, 28.66], [1.06, 8.21, 27.76], [1.53, 5.85, 27.15], [3.61, 4.41, 26.47], [3.14, 6.77, 25.85], [0.84, 6.35, 24.92], [0.34, 8.68, 24.3], [2.45, 7.32, 23.64], [2.89, 4.93, 23.07], [1.17, 8.32, 21.98], [1.54, 5.92, 21.6], [3.52, 4.3, 20.91], [3.25, 6.52, 20.35]], "largest_force_eV_per_A": 0.018}, "run_times": ["structure search with the learned potential PET-MAD and D3 (212 atoms): 441 s on 16 vCPUs (AMD EPYC).", "r²SCAN+rVV10 relaxation of a slab in our DFT code, 5 runs (72 to 212 atoms): 70 to 2,659 s each on 16 vCPUs (AMD EPYC, Intel Xeon).", "r²SCAN+rVV10 single point of a slab in our DFT code, 2 runs (212 atoms): 261 to 637 s each on 60 vCPUs (Intel Xeon).", "r²SCAN+rVV10 single point of a slab in our DFT code, 3 runs (72 to 140 atoms): 50 to 231 s each on 16 vCPUs (AMD EPYC, Intel Xeon)."]}